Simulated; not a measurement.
{"formula": "RbMnSb", "space_group": "P4/nmm", "property": "magnetic ordering temperature, exchange couplings and magnons", "method": {"name": "r²SCAN linear response, with a classical Monte Carlo", "program": "The DFT code and UppASD 6.0.2"}, "notes": ["The spins are turned slightly, with all the electrons free to relax, and the energy is mapped on E = −Σ J e·e over pairs of unit vectors, so a positive J favours parallel spins.", "The magnons are from linear spin-wave theory without anisotropy.", "The Curie–Weiss temperature is much rougher than an ordering temperature, and can have the wrong sign where couplings compete.", "A coupling's neighbours are the number of such pairs that an atom of its first site has, on average.", "With the same couplings, quantum spins S would have mean-field and Curie–Weiss temperatures (S + 1)/S times as large as these classical ones.", "The values leave out spin–orbit coupling.", "The remaining notes are on the crystal's structure and ground state.", "Without a U, the gap in r²SCAN+rVV10 of a compound with moments on an open d shell can be several times too narrow.", "With spin–orbit coupling a gap in r²SCAN+rVV10 is usually too narrow, so it needn't be nearer the real one than the gap without.", "r²SCAN+rVV10 can choose the wrong magnetic order, or give one to a crystal that really has none."], "caution": "Some of these results are doubtful; see the notes after them.", "structure": {"origin_choice": 2, "cell": {"a": 4.694, "c": 8.447}, "sites": [["Rb", "2c", 0.25, 0.25, 0.3524], ["Mn", "2a", 0.75, 0.25, 0], ["Sb", "2c", 0.25, 0.25, 0.8187]], "relaxed_in": "r²SCAN+rVV10", "starting_structure": "a measured one from the Crystallography Open Database"}, "values": {"neel_temperature_K": 243, "mean_field_temperature_K": 692, "curie_weiss_temperature_K": -1230, "model_keeps_the_order": true, "magnon_bandwidth_meV": 76, "fastest_magnon_speed_km_per_s": 25, "slowest_magnon_speed_km_per_s": 6.0, "mean_spins_with_what_they_induce_μB": {"Mn": 4.74}, "chief_couplings": [{"pair": "Mn–Mn", "distance_Å": 3.32, "neighbours": 4, "spins": "opposed", "J_meV": -61.9}, {"pair": "Mn–Mn", "distance_Å": 4.69, "neighbours": 4, "spins": "parallel", "J_meV": -17.2}, {"pair": "Mn–Mn", "distance_Å": 6.64, "neighbours": 4, "spins": "parallel", "J_meV": -0.09}, {"pair": "Mn–Mn", "distance_Å": 10.74, "neighbours": 8, "spins": "opposed", "J_meV": -0.12}]}, "ground_state": {"method": "r²SCAN+rVV10", "program": "dft", "energy_above_hull_meV_per_atom": 0, "magnetic_order": "antiferromagnetic"}, "notes_on_the_results": {"notes": ["In this calculation it is an insulator.", "All of one atom's couplings add up to: Mn +179 meV. In such a sum each counts as positive where it favours this order. The model fades them out between 7 and 14 Å, and each sum is of the faded ones, though the chief couplings are given whole. In the model, parallel spins lie 249 meV per spin above this order, with the structure held.", "In the model this order is stable against every small turn, so no spiral, canting or other order lies lower.", "In one direction its order has next to no stiffness, since its layers or chains are hardly coupled or since couplings cancel, and a lone layer or chain of such spins never quite orders. So the Monte Carlo's figure is only an estimate: the temperature at which the order spreads across the finite sample that was simulated, or across one of its layers. Whether and where the real crystal orders would depend on its anisotropy and on quantum fluctuations, which are left out.", "The response is on a k-mesh of 50 points, with a smearing of 0.05 eV.", "For Cr, Mn, Fe and Ni, r²SCAN's couplings are usually too strong (judging by Alaei et al., arXiv:2504.15764). Classical spins order too low, which partly hides that in the temperature."]}, "run_times": {"this_property": ["r²SCAN single point (12 atoms, 36 k-points, spin-polarised, light settings): 14 s on 4 vCPUs (AMD EPYC).", "r²SCAN single point with exchange couplings (12 atoms, 50 k-points, spin-polarised): 5.5 min on 16 vCPUs (Intel Xeon).", "UppASD, classical Heisenberg Monte Carlo temperature scan with the model's ground state and spin waves (4 spins and 260 couplings per cell, supercells of some thousands of spins): 4.1 min on 2 vCPUs (AMD EPYC).", "Together these used 96 vCPU-minutes."]}}